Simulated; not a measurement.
{"formula": "CrN", "space_group": "Fm-3m", "property": "the paramagnet's gap, local moments and mass enhancement, from its d electrons' repulsion", "method": {"name": "DFT+DMFT, starting from the crystal as relaxed in r²SCAN", "program": "w2dynamics 1.1.5; Quantum ESPRESSO 7.5; TRIQS 4.0.2", "settings": {"double_counting": "following", "kelvin": 600, "anion_u": true}, "run_in": "r²SCAN+DMFT at 600 K", "by_quantity": ["band gap: r²SCAN+DMFT at 600 K, paramagnetic"], "in_general": "Dynamical mean-field theory solves open d shells' density–density repulsion by quantum Monte Carlo, without magnetic order, spin–orbit coupling or correlations between atoms. It starts from DFT, with a fixed U lowering anions' p levels. U is from linear response (±0.5 eV), and J 70% of the atom's. Gaps are mostly within 1 eV of measurement (Fe₂O₃'s is nearly doubled), γ within about threefold. Some Mott insulators stay metallic. Its bands are r²SCAN's, or PBEsol's if that loop fails, lets a d count run away or loses a high spin. In our tests, whose pseudopotentials kept their model core charges, its gaps on r²SCAN's and PBEsol's bands differed by up to about 0.8 eV, either way. On r²SCAN's bands with those pseudopotentials, over a third of the high-spin oxides of Mn, Fe and Co didn't settle, and so got no values. On PBEsol's, the fluoride MnF₂'s gap is 2 to 4 eV too narrow. Quantum ESPRESSO gives the bands and U. TRIQS gives the orbitals and lattice sums, and w2dynamics the Monte Carlo, which TRIQS repeats. Our own scripts run the loop, fit the self-energy, and derive gaps, masses and γ.", "caveats": ["A broad band may give none, though it holds many states. The gap is found from a self-energy that is continued from imaginary frequencies, so gaps that differ by under about 0.4 eV may differ only by noise.", "Hund's coupling, the double counting and the use of a U on anions were chosen here to suit measured gaps, masses and heat capacities, perhaps including this crystal's."]}, "values": {"paramagnet's_state_by_DMFT_(insulator_semimetal_bad_metal_damped_metal_or_Fermi_liquid)": "insulator", "paramagnet's_gap_by_DMFT_in_eV": 0.6, "magnetic_ions'_share_of_the_states_at_the_poorer_edge_of_the_gap_by_DMFT_taken_as_0_if_there_is_no_gap_or_a_wide_band_sets_it_in_%": 75, "mass_enhancement_by_DMFT": null, "electronic_heat_capacity_coefficient_γ_by_DMFT_per_formula_unit_in_mJ/(mol_K²)": null, "paramagnet's_largest_lasting_local_moment_along_one_axis_by_DMFT_in_μB": 2.8, "largest_instantaneous_local_moment_along_one_axis_by_DMFT_in_μB": 2.97}, "structure": {"cell": {"a": 4.142}, "sites": [["Cr", "4a", 0, 0, 0], ["N", "4b", 0.5, 0.5, 0.5]], "relaxed_in": "r²SCAN", "starting_structure": "a measured one from the Crystallography Open Database"}, "notes_on_the_results": {"notes": ["DFT+DMFT of the paramagnet at 600 K, by w2dynamics and TRIQS on Quantum ESPRESSO's r²SCAN bands without spin (with a GGA's pseudopotentials, remade without their model core charges). The p levels are lowered by a fixed U, from linear response in other compounds: 6 eV on N. The d shells have U from linear response in PBEsol and J at 70% of the free atom's: 5.6 and 0.70 eV for Cr.", "The paramagnet is an insulator, with a gap of 0.6 eV, where the bands have none. In their nearest 0.5 eV, the main bodies of states are 75% Cr d on the filled side and 88% Cr d on the empty one. They begin 0.4 eV further apart than the gap's edges, so the few states that set it may be of another kind.", "Cr's d shell holds 4.19 electrons with its share of the bonds (4.48 in the bands), and that number fluctuates by ±0.83. Electrons in each orbital, lowest level first: t₂g 1.08 × 3; eg 0.47 × 2.", "Cr's moment is 2.97 μB at any instant, as a root mean square along one axis, and 2.75 μB of that lasts rather than being screened. Its d states peak at about −4.8, −0.8, +2.1 and +3.9 eV from the middle of the gap. Peaks that lie over 1 eV away are rough, and may merge. A broad band may give none, though it holds many states. The gap is found from a self-energy that is continued from imaginary frequencies, so gaps that differ by under about 0.4 eV may differ only by noise."], "on_the_method": {"caveats": ["In their nearest 0.5 eV, the main bodies of states are 75% Cr d on the filled side and 88% Cr d on the empty one. They begin 0.4 eV further apart than the gap's edges, so the few states that set it may be of another kind."]}}, "run_times": {"this_calculation": ["Quantum ESPRESSO, DFPT@PBEsol linear-response Hubbard U with its ground state (2 atoms, 1 perturbed atom, coarse k- and q-meshes): 21 s on 16 vCPUs (AMD EPYC)."]}}